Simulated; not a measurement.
{"material": "amorphous Si₄O₅N₂", "defect": "Br in place of O", "method": "These results are calculated by density functional theory, in the hybrid HSE06 unless a key names another functional. The film is modelled by 6 periodic cells, with no surface, which were chosen from 32 for a low energy, a wide gap and few dangling bonds. First learned NEP potentials quenched them from the melt at about 4 K/ps and a chosen density, with springs against gas molecules, and the learned PET-MAD-S 1.6 annealed those. r²SCAN then aged each by keeping whichever of over 100 local disturbances lowered it, and r²SCAN+rVV10 relaxed it to zero stress. Plain r²SCAN then relaxed its atoms once more. Each site is a random O atom of a cell. The film only relaxes about the defect, and isn't melted or annealed with it, so an impurity that was there during growth may be bonded otherwise. Our plane-wave PAW DFT code relaxed each charge at fixed volume and spin, first in r²SCAN (500 eV) from distorted starts and from the neighbouring charges' structures, and then in HSE06 (450 eV) from the best of those, at the k-point (¼, ¼, ¼), with Γ too for the band edges. Spin–orbit coupling and zero-point motion are left out. Charged cells have Kumagai and Oba's correction, and vertical levels that of Gake et al., both in our own code, with the film's dielectric constants from perturbation theory in r²SCAN, at Γ in one to three of its cells.", "known_error": "In our tests, mostly on vacancies, H and main-group guests in oxides and nitrides, a site's thermodynamic level in HSE06 moved by 0.05 eV in VASP at the same structures (root mean square), by 0.2 in a cell four times as large, and by 0.2 with 60% more starts, which moved a mean of six sites by 0.1. Most hardly moved, and a few by 1 eV or more. Those starts moved HSE06's vertical levels by 0.4 eV, and formation energies in both HSE06 and r²SCAN by 0.2, apart from two sites in Si₃N₄. Where we compared them, HSE06's gaps of such cells lay from about 1.5 eV under measured ones (SiO₂ and AlN) to about 1 over (Nb₂O₅), so whether a level near an edge is in a real film's gap isn't settled.", "check_against_measurements": "We found no measured level of an identified defect in an amorphous nitride. In HSE06, eleven vertical levels in amorphous oxides were 0.9 eV from measured absorption, photoemission and detrapping energies (root mean square), which misses our bar of 0.6, though an absorption also has the attraction that these leave out. The error in a change was 1.2 eV, against 2.1 for predicting none. HSE06's thermodynamic levels in two silicate glasses failed against redox potentials in melts: under 80% of pairs were in order, and changes were worse than predicting none. A melt compensates each charge and these cells don't, and the errors follow the defect's charge, by about 1 eV for each unit.", "warnings": ["Some of these results are doubtful; see the notes after them."], "definitions": "A level is the Fermi level at which two relaxed charges are equal in energy, whatever barrier lies between them. A vertical level keeps the atoms of its first charge, and has no attraction between electron and hole. Each method's edges are its own highest filled and lowest empty levels of the same cell with nothing added. They can be tail states, and they and the film's own traps can lie on the miscoordinated atoms that a fast quench leaves. U is the level at which a charge gains an electron less that at which it loses one. It is given only at sites where every carrier is on or beside the defect, so its mean needn't be the difference of the mean levels. A carrier counts as spread if under about half of it lies in a sphere of 15 atoms' volume. So small a cell can't hold a shallow, hydrogen-like state. A state with no unpaired electron is spin-restricted. Each method has its own state of each charge, which is the lowest that it found, except that one with a spread carrier has to be 0.7 eV lower to count, and one with a carrier trapped elsewhere 0.5 eV. Charges that weren't tried can be lower, as the film itself can trap further carriers. A bond is any contact within 0.45 Å of the covalent radii's sum that no third atom bridges at over 80°. Formation energies have the Fermi level at the method's own valence edge, and exchange atoms with solid Br₂ and O₂ molecules. They leave out what the glass itself gained, where undoing the defect shows a gain. An atom's spin or share is that in its Voronoi cell.", "charges_tried": ["+1", "0", "−1"], "site": "1 of 6", "place_angstrom": [5.03, 6.6, 9.18], "bonds_of_the_O_that_was_there_in_r2scan": "Si at 1.60, Si at 1.63 Å", "the_host_cells_atoms_by_number_of_bonds_in_r2scan": {"N": {"3": 20}, "O": {"2": 50}, "Si": {"4": 40}}, "structure_before_relaxing_made_from_the_r2scan_host": {"lattice_angstrom": [[11.574, -0.04, 0.203], [-0.044, 11.236, -0.075], [0.204, -0.074, 11.599]], "positions_angstrom": {"N1": [2.67, 6.9, 1.96], "N2": [1.54, 3.91, 9.04], "N3": [3.67, 4.65, 10.01], "N4": [10.98, 0.37, 2.3], "N5": [0.62, 5.3, 3.11], "N6": [0.27, 7.25, 7.81], "N7": [1.15, 5.14, 0.28], "N8": [6.5, 8.74, 4.16], "N9": [10.29, 5.96, 1.54], "N10": [2.75, 3.07, 4.61], "N11": [1.92, 1.65, 2.44], "N12": [7.87, 10.14, 11.27], "N13": [1.7, 2.28, 6.72], "N14": [1.36, 7.11, 5.52], "N15": [8.42, 1.54, 7.54], "N16": [3.26, 4.47, 2.18], "N17": [1.49, 9.8, 2.0], "N18": [11.43, 2.34, 4.51], "N19": [8.1, 7.32, 2.9], "N20": [2.43, 0.16, 0.03], "O21": [5.14, 10.23, 11.0], "O22": [9.09, 9.21, 4.62], "O23": [10.49, 8.68, 2.41], "O24": [7.11, 7.86, 7.9], "O25": [2.79, 9.64, 9.6], "O26": [0.71, 4.52, 5.67], "O27": [4.56, 1.7, 6.12], "O28": [4.95, 10.43, 5.58], "O29": [8.1, 6.98, 5.73], "O30": [11.71, 1.29, 11.48], "O31": [6.52, 8.1, 10.41], "O32": [8.93, 1.25, 0.52], "O33": [4.67, 2.24, 2.72], "O34": [6.33, 2.94, 8.44], "O35": [5.36, 6.6, 2.75], "O36": [9.65, 4.29, 3.81], "O37": [0.66, 7.75, 0.39], "O38": [8.67, 1.97, 4.79], "O39": [6.57, 4.82, 10.17], "O40": [9.39, 6.57, 8.12], "O41": [7.19, 5.27, 7.56], "O42": [3.96, 11.08, 2.03], "O43": [6.07, 8.76, 1.37], "O44": [10.72, 8.95, 6.55], "O45": [6.19, 0.11, 3.42], "O46": [8.95, 7.99, 0.44], "O47": [11.11, 3.14, 2.02], "O48": [4.96, 9.07, 8.33], "O49": [9.83, 3.55, 6.44], "O50": [6.29, 0.99, 0.99], "O51": [2.81, 6.11, 7.8], "O52": [3.79, 3.86, 7.25], "O53": [8.78, 3.76, 8.95], "O54": [-0.03, 10.13, 4.14], "O55": [10.63, 6.48, 5.3], "O56": [3.46, 11.07, 7.55], "O57": [9.87, 8.58, 9.67], "O58": [10.29, 10.28, -0.01], "O59": [2.61, 8.63, 7.2], "O60": [1.62, 1.22, 9.22], "O61": [2.36, 2.65, 11.34], "O62": [7.38, 11.01, 5.55], "O63": [10.97, 2.32, 8.45], "O64": [6.02, 0.39, 7.92], "O65": [7.38, 1.24, 10.1], "O66": [10.99, 6.29, 10.4], "O67": [3.18, 8.76, 0.27], "O68": [9.99, 0.11, 6.04], "O69": [4.81, 6.0, 0.34], "Si70": [4.82, 0.29, 6.83], "Si71": [9.46, 7.47, 1.89], "Si72": [10.55, 7.19, 9.12], "Si73": [10.32, 9.93, 5.36], "Si74": [7.99, 6.66, 7.31], "Si75": [7.72, 0.6, 11.55], "Si76": [11.48, 6.28, 0.26], "Si77": [3.31, 2.71, 6.21], "Si78": [10.71, 4.64, 2.61], "Si79": [1.83, 5.39, 1.9], "Si80": [1.97, 8.3, 1.23], "Si81": [9.33, 9.21, 11.08], "Si82": [0.55, 5.83, 4.74], "Si83": [7.03, 1.47, 8.54], "Si84": [4.16, 6.0, 1.83], "Si85": [5.09, 5.49, 10.39], "Si86": [9.56, 2.81, 7.87], "Si87": [7.22, 4.23, 8.8], "Si88": [0.19, 1.89, 2.67], "Si89": [10.39, 0.54, 0.69], "Si90": [3.44, 9.58, 8.15], "Si91": [3.52, 10.02, 10.98], "Si92": [2.18, 4.1, 10.68], "Si93": [6.43, 7.84, 2.67], "Si94": [6.4, 9.29, 11.47], "Si95": [2.42, 0.09, 1.76], "Si96": [11.45, 9.98, 2.73], "Si97": [1.88, 7.21, 7.16], "Si98": [5.89, 7.92, 8.93], "Si99": [1.03, 2.44, 8.3], "Si100": [5.31, 0.81, 2.28], "Si101": [11.34, 7.48, 6.39], "Si102": [2.99, 4.64, 8.42], "Si103": [8.55, 0.85, 5.99], "Si104": [1.13, 3.0, 5.26], "Si105": [1.7, 1.26, 10.84], "Si106": [8.04, 8.01, 4.49], "Si107": [6.23, 10.35, 4.61], "Si108": [3.19, 2.88, 2.95], "Si109": [9.87, 3.07, 4.88], "Br110": [5.03, 6.6, 9.18]}}, "gap_in_hse06_ev": 5.95, "gap_in_r2scan_ev": 4.99, "levels": [{"charges": "+1/0", "above_valence_edge_in_hse06_ev": 2.44, "below_conduction_edge_in_hse06_ev": 3.51, "above_valence_edge_in_r2scan_ev": 1.54, "notes_on_hse06": ["Here the spin changes on the atoms beside the Br, and hardly on the Br itself."]}, {"charges": "0/−1", "above_valence_edge_in_hse06_ev": 3.13, "below_conduction_edge_in_hse06_ev": 2.82, "above_valence_edge_in_r2scan_ev": 2.51, "notes_on_hse06": ["Here the spin changes on the atoms beside the Br, and hardly on the Br itself."]}], "vertical_levels": [{"from_charge": "0", "to_charge": "+1", "above_valence_edge_in_hse06_ev": 0.66, "below_conduction_edge_in_hse06_ev": 5.29}, {"from_charge": "0", "to_charge": "−1", "above_valence_edge_in_hse06_ev": 5.04, "below_conduction_edge_in_hse06_ev": 0.91}], "u_by_charge_in_hse06_ev": {"0": 0.69}, "states_in_hse06": [{"charge": "+1", "unpaired_electrons": 0, "lowest_of_the_charges_tried_at_fermi_levels": "below 2.44 eV", "formation_energy_in_r2scan_ev": 4.37, "correction_included_in_hse06_ev": 0.48, "bonds_of_the_added_Br": "Si at 2.19, Si at 2.35 Å", "other_minima": [{"uncorrected_energy_over_this_in_hse06_ev": 0.19, "unpaired_electrons": 0}], "unpaired_electrons_tried_in_either_method": [0], "starts": {"HSE06": 2, "r²SCAN": 8}, "largest_force_ev_per_angstrom": 0.036, "relaxed_positions_of_atoms_that_moved_over_0.15_angstrom": {"N2": [1.48, 3.78, 9.12], "N6": [0.43, 7.45, 7.84], "O24": [7.51, 8.12, 7.9], "O25": [2.96, 9.58, 9.56], "O27": [4.44, 1.63, 5.94], "O40": [9.62, 6.63, 8.07], "O41": [7.36, 5.44, 7.73], "O44": [10.81, 9.08, 6.56], "O48": [5.23, 9.38, 8.29], "O51": [2.57, 5.8, 7.68], "O52": [3.8, 3.64, 7.36], "O55": [10.68, 6.62, 5.35], "O56": [3.41, 10.99, 7.42], "O59": [3.04, 8.35, 7.27], "O64": [5.9, 0.57, 7.83], "Si72": [10.7, 7.28, 9.13], "Si74": [8.2, 6.75, 7.32], "Si85": [5.08, 5.24, 10.53], "Si90": [3.6, 9.56, 8.11], "Si98": [6.24, 8.29, 8.81], "Si101": [11.45, 7.62, 6.42], "Si102": [2.9, 4.43, 8.44], "Br110": [4.91, 6.57, 8.59]}}, {"charge": "0", "unpaired_electrons": 1, "carriers": "on or beside the defect", "lowest_of_the_charges_tried_at_fermi_levels": "above 2.44 eV and below 3.13 eV", "formation_energy_in_r2scan_ev": 5.91, "bonds_of_the_added_Br": "Si at 2.23 Å", "atoms_with_most_spin": [{"atom": "Si98", "spin": 0.55, "from_the_added_atom_angstrom": 2.2, "bonds": "O at 1.60, O at 1.63, Br at 2.23 Å"}, {"atom": "Br110", "spin": 0.12}], "unpaired_electrons_tried_in_either_method": [1], "starts": {"HSE06": 1, "r²SCAN": 19}, "largest_force_ev_per_angstrom": 0.03, "relaxed_positions_of_atoms_that_moved_over_0.15_angstrom": {"N2": [1.74, 4.06, 9.09], "N3": [3.8, 5.12, 10.05], "N8": [6.53, 8.87, 4.09], "N12": [7.69, 9.82, 11.08], "N13": [1.76, 2.41, 6.79], "O21": [5.09, 10.05, 10.86], "O24": [6.98, 7.8, 7.96], "O25": [2.71, 9.77, 9.51], "O27": [4.63, 1.91, 6.26], "O28": [4.95, 10.63, 5.5], "O29": [8.15, 7.17, 5.76], "O31": [5.74, 7.51, 10.54], "O32": [8.83, 0.97, 0.48], "O34": [6.36, 2.97, 8.58], "O35": [5.33, 6.63, 2.91], "O39": [6.6, 5.15, 9.99], "O43": [6.0, 8.61, 1.31], "O48": [4.72, 9.01, 8.07], "O50": [6.21, 0.8, 0.89], "O51": [2.79, 6.43, 7.96], "O52": [3.79, 4.14, 7.23], "O56": [3.44, 11.21, 7.48], "O59": [2.26, 8.87, 7.14], "O60": [1.63, 1.37, 9.27], "O61": [2.47, 2.75, 11.32], "O63": [11.04, 2.54, 8.52], "O65": [7.38, 1.08, 10.07], "O67": [3.06, 8.75, 0.16], "O69": [5.01, 5.69, 0.61], "Si75": [7.62, 0.32, 11.47], "Si77": [3.36, 2.89, 6.26], "Si84": [4.19, 5.95, 1.98], "Si85": [5.29, 5.89, 10.63], "Si90": [3.26, 9.71, 8.02], "Si92": [2.35, 4.25, 10.71], "Si94": [6.18, 8.91, 11.32], "Si97": [1.78, 7.34, 7.13], "Si98": [5.38, 7.56, 7.86], "Si99": [1.11, 2.62, 8.35], "Si102": [3.1, 4.93, 8.47], "Br110": [4.86, 6.85, 5.82]}}, {"charge": "−1", "unpaired_electrons": 0, "carriers": "on or beside the defect", "lowest_of_the_charges_tried_at_fermi_levels": "above 3.13 eV", "formation_energy_in_r2scan_ev": 8.43, "correction_included_in_hse06_ev": 0.21, "bonds_of_the_added_Br": "Si at 2.33 Å", "shortest_new_or_shortened_unbridged_contacts_between_the_films_cations": ["Si85–Si98 at 2.51 Å"], "unpaired_electrons_tried_in_either_method": [0, 2], "starts": {"HSE06": 1, "r²SCAN": 22}, "largest_force_ev_per_angstrom": 0.017, "relaxed_positions_of_atoms_that_moved_over_0.15_angstrom": {"N2": [1.67, 4.01, 9.07], "N3": [3.75, 5.02, 10.01], "N12": [7.74, 9.91, 11.12], "O21": [5.11, 10.11, 10.9], "O22": [9.08, 9.33, 4.53], "O24": [6.95, 7.73, 8.04], "O27": [4.58, 1.83, 6.26], "O29": [8.16, 7.19, 5.8], "O31": [6.01, 7.62, 10.62], "O32": [8.86, 1.04, 0.5], "O39": [6.61, 5.12, 10.02], "O41": [7.27, 5.2, 7.41], "O48": [4.7, 8.85, 8.21], "O50": [6.25, 0.85, 0.94], "O51": [2.72, 6.35, 7.94], "O52": [3.75, 4.06, 7.22], "O59": [2.27, 8.84, 7.17], "O63": [11.02, 2.46, 8.49], "Si75": [7.65, 0.39, 11.49], "Si85": [5.25, 6.04, 10.33], "Si90": [3.3, 9.61, 8.09], "Si92": [2.33, 4.23, 10.69], "Si94": [6.25, 9.0, 11.37], "Si97": [1.77, 7.32, 7.13], "Si98": [5.35, 7.35, 8.2], "Si102": [3.04, 4.86, 8.45], "Br110": [4.89, 6.76, 5.99]}}], "notes_on_the_results": {"warnings": ["HSE06 often shares a hole between two O in silica, as at five of our six sites of Al there, where spin resonance finds it on one."]}}